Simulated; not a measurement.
{"formula": "AlAs", "space_group": "F-43m", "property": "the electronic and static permittivities, Born charges and optical vibrations at Γ", "method": {"name": "the dielectric response, starting from the crystal as relaxed in revPBE+D3", "program": "our DFT code", "run_in": "revPBE+D3", "as_run": ["Our DFT code calculated the response to a field and the vibrations at Γ by perturbation theory in revPBE+D3, for the relaxed crystal. The k-mesh may be coarse for the vibrations. It wasn't refined further, since a small error in their forces would change the static permittivity by under 4%."], "by_quantity": ["birefringence: revPBE+D3, of the electrons alone, at long wavelengths; in size", "refractive index: revPBE+D3, of the electrons alone, at long wavelengths"], "in_general": "Perturbation theory gives the electronic permittivity and, except in most magnets, the Born charges. Where it can't take the ground state's functional, another stands in. Harmonic vibrations give the ions' part. Against measurements, r²SCAN's electronic permittivity was typically 5% off (HSE06's 2%), at worst 31% high or 66% low, and the top frequency 3%. Across 120 crystals, r²SCAN's static permittivity was typically 4% off below 20, and 21% above. Our DFT code gives the electrons' response and force constants. A repeat uses VASP. Our own scripts take slopes where runs give only forces or Berry phases, impose symmetry and sum rules, find the modes, and apply Gonze and Lee's formulas."}, "notes": ["Our DFT code calculated the response to a field and the vibrations at Γ by perturbation theory in revPBE+D3, for the relaxed crystal. The k-mesh may be coarse for the vibrations. It wasn't refined further, since a small error in their forces would change the static permittivity by under 4%."], "values": {"electronic_permittivity": 9.06, "static_permittivity": 10.9, "refractive_index": 3.01, "birefringence": 0, "lowest_optical_vibration_at_Γ_in_cm⁻¹": 367, "highest_vibration_at_Γ_without_the_longitudinal_shift_in_cm⁻¹": 367, "highest_vibration_at_Γ_with_the_longitudinal_shift_in_cm⁻¹": 403}, "structure": {"cell": {"a": 5.635}, "sites": [["Al", "4a", 0, 0, 0], ["As", "4c", 0.25, 0.25, 0.25]], "relaxed_in": "revPBE+D3", "starting_structure": "a measured one from the Crystallography Open Database"}, "notes_on_the_results": {"notes": ["Electronic permittivity ε∞, with the ions held: 9.06. Well below the gap and above the vibrations, the mean gives a refractive index of 3.010.", "Born charges in e, as means over directions: Al +2.12, As −2.12.", "Static permittivity, with the ions free and the cell held: 10.9. The ions' part comes from the vibration at 367 cm⁻¹, whose kinetic energy is 74% Al and 26% As.", "Optical vibrations at Γ, without the longitudinal shift, in cm⁻¹: 367* (×3). Those marked * are infrared-active. With the field that a long polar wave brings, the highest frequency in any direction is 403 cm⁻¹."]}, "run_times": {"this_calculation": ["Our DFT code, revPBE+D3 DFPT Γ-point phonons, permittivity and Born charges with their ground state (2 atoms, 7×7×7 k-mesh, 8×8×8 k-mesh for the field's response in a reduced basis): 8 s on 4 vCPUs (Intel Xeon)."]}}